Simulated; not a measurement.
{"series": "Co(CH2CHCH2)* → Co* + CH2CHCH2* on CoSi(100)", "what_changes": "the layer that covers the face", "about": "These values are gathered from the members' own records, and the series may have further members that aren't given here. A pair of members is compared in the methods that have both. The methods disagree on it if two put it in opposite orders, each by more than any stated margin, and it's otherwise too close to tell if one is within that margin. Signs are counted likewise. A percentage is null where the mean size is within the margin. Agreement between methods doesn't show that they're right.", "quantities": [{"quantity": "the top above the reactants, in eV", "methods_and_checks": ["Plane-wave PAW DFT. rev-vdW-DF2 made the structures and vibrations, from starts that learned potentials proposed, and r²SCAN+rVV10, optB88-vdW and RPBE are single points on those structures. optB88-vdW is close kin to rev-vdW-DF2, so their agreement shows little. RPBE has no dispersion, so it binds large fragments too weakly, to the slab and to each other. A star marks what is adsorbed. Energies are electronic, with no zero-point energy unless they say so. PET-MAD ran with D3 dispersion. A covered cell keeps its whole layer, and no barrier to getting through that is counted. Against 15 barriers of small molecules on Ru, Rh, Ir and NiAl, derived from measurements (three are those of functionals that match molecular beams, one of them RPBE), the mean absolute error was 0.41 eV (46% of the mean size) in rev-vdW-DF2, 0.50 (55%) in r²SCAN+rVV10, 0.35 (39%) in optB88-vdW and 0.16 (18%) in RPBE. On average rev-vdW-DF2 put the 7 from the gas 0.56 eV (77%) too low, the 5 splittings on the surface 0.29 eV (31%) too low and the 3 recombinations 0.28 eV (22%) too high. In rev-vdW-DF2, 29 differences between them of over 0.2 eV (0.87 on average) were 58% off, and 86% had the right sign. So rev-vdW-DF2 missed our pass mark (0.2 eV and 25%, with differences under 50% off and 85% right in sign). RPBE met it. Trends between faces are barely tested. No measured case had a halogen, a precursor or a large ligand, or was on Mo or a silicide. That check is of clean faces. Among spectators only two values were checked, water's binding among O on Ru and CO's barrier to burning among O on Rh (with 0.44 of a layer, against the measured 0.5), and the mean absolute error was 0.18 eV (20% of the mean size) in rev-vdW-DF2, 0.33 (37%) in r²SCAN+rVV10, 0.18 (21%) in optB88-vdW and 0.27 (30%) in RPBE. These are too few for a pass."], "members": [{"member": "none", "rev-vdW-DF2": 1.18, "optB88-vdW": 1.12, "RPBE": 1.06}, {"member": "Si*, 18 in the cell, or 15.4 a nm²", "note": "Its own record lists doubts. ", "rev-vdW-DF2": 0.91, "r²SCAN+rVV10": 1.02, "optB88-vdW": 0.95, "RPBE": 0.85}]}]}